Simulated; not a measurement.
{"formula": "SnIr2Te6", "space_group": "C2/m", "property": "band gap", "method": {"name": "HSE06, without phonons or spin–orbit coupling, but for the values that name the coupling", "program": "dft", "known_error": "In our tests HSE06 closed several narrow gaps, of up to 0.3 eV, and an optical one of 0.75 eV. A zero can also be false where the real crystal has a lower symmetry."}, "notes": ["The calculation keeps the crystal's symmetry, so it could miss a gap that needs orbitals or charges to order, or atoms to pair."], "structure": {"cell": {"a": 21.077, "b": 4.078, "c": 5.719, "beta": 93.3}, "sites": [["Sn", "2a", 0, 0, 0], ["Ir", "4i", 0.3338, 0, 0.5345], ["Te", "4i", 0.1323, 0, 0.1875], ["Te", "4i", 0.2182, 0, 0.7114], ["Te", "4i", 0.4451, 0, 0.3333]], "relaxed_in": "r²SCAN+rVV10", "starting_structure": "a calculated one from the Open Quantum Materials Database"}, "values": {"band_gap_eV": 0.0, "band_gap_with_spin_orbit_eV": 0.0}, "ground_state": {"method": "r²SCAN+rVV10", "program": "dft", "energy_above_hull_meV_per_atom": 106, "band_gap_eV": 0.0, "band_gap_with_spin_orbit_eV": 0.0, "magnetic_order": "none"}, "notes_on_the_results": {"notes": ["When HSE06 is made self-consistent with spin–orbit coupling, there is still no gap."]}, "run_times": {"this_property": ["HSE06 single point with band energies (9 atoms, 64 k-points, bands at 12 k-points): 53 s on 16 vCPUs (Intel Xeon).", "HSE06 single point (9 atoms, 64 k-points): 26 s on 16 vCPUs (Intel Xeon).", "r²SCAN+SOC single point with band energies (9 atoms, 120 k-points, with a search for the band edges over many further k-points): 38 s on 16 vCPUs (Intel Xeon).", "HSE06+SOC single point with band energies (9 atoms, 64 k-points, bands at 5 k-points): 2.0 min on 32 vCPUs (AMD EPYC).", "r²SCAN single point (9 atoms, 40 k-points): 10 s on 4 vCPUs (Intel Xeon).", "r²SCAN single point (9 atoms, 400 k-points): 8 s on 16 vCPUs (AMD EPYC).", "r²SCAN single point with band energies (9 atoms, 200 k-points, bands at 264 k-points): 24 s on 16 vCPUs (Intel Xeon).", "Together these used 1.7 vCPU-hours."]}}